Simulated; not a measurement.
{"formula": "Cs4LiCa3Br12", "space_group": "Im-3m", "property": "relaxed structure and formation energy", "method": {"name": "r²SCAN+rVV10", "program": "dft", "known_error": "On compounds with a large volume per atom in our tests, it missed measured formation enthalpies by 0.06 eV per atom and volumes by 1.7% on average. Its competing phases and elements may have used any of our builds. Put on one zero, their energies agreed within 0.13 meV per atom in nine of ten, but about one magnetic run in fifty ended in another state."}, "notes": ["A learned potential took the relaxation's first steps, and DFT finished it. No distortion of lower symmetry was looked for, except any that an order of spins or orbitals brings, so the crystal may be unstable against one.", "The hull is built from a list of measured and predicted phases of these elements, in the same method. Most of those were relaxed by a learned potential and then loosely by DFT, which in a few left the potential's cell as it was.", "The states at the Fermi level are averaged over about 0.1 eV.", "A label such as Br1 counts that element's sites, in the structure's order.", "The formation energy is relative to bcc Cs, bcc Li, fcc Ca and solid Br₂.", "Our list of phases has no other structure of this formula, so none was compared.", "Without a U, r²SCAN+rVV10 can turn an insulating oxide or halide with moments into a metal.", "r²SCAN+rVV10 can give a metal moments that are too large, or that the real one lacks, and can choose the wrong order."], "caution": "Some of these results are doubtful; see the notes after them.", "structure": {"cell": {"a": 11.177}, "sites": [["Cs", "8c", 0.25, 0.25, 0.25], ["Li", "2a", 0, 0, 0], ["Ca", "6b", 0, 0.5, 0.5], ["Br", "12d", 0.25, 0, 0.5], ["Br", "12e", 0.2443, 0, 0]], "relaxed_in": "r²SCAN+rVV10", "before_relaxation": {"source": "a calculated one from the Alexandria database", "space_group": "Im-3m", "cell": {"a": 11.422}, "sites": [["Cs", "8c", 0.25, 0.25, 0.25], ["Li", "2a", 0, 0, 0], ["Ca", "6b", 0, 0.5, 0.5], ["Br", "12d", 0.25, 0, 0.5], ["Br", "12e", 0.2458, 0, 0]]}}, "values": {"formation_energy_eV_per_atom": -2.03, "energy_above_hull_meV_per_atom": 48, "cohesive_energy_eV_per_atom": 3.49, "band_gap_eV": 0.0, "states_at_fermi_level_per_eV_per_atom": 0.65, "unenhanced_sommerfeld_coefficient_mJ_per_K2_per_mol_of_atoms": 1.54, "density_g_per_cm3": 3.85, "volume_Å3_per_atom": 34.91, "magnetic_order": "ferromagnetic", "kind_of_order_is_decided_in_this_method": false, "net_moment_μB_per_formula_unit": 0.94, "dimensions_of_bonding": 3, "is_polar": false, "nearest_neighbours_Å": {"Li–Br": 2.73, "Ca–Br": 2.79, "Cs–Br": 3.95}, "neighbours": {"Cs": "12 Br at 3.95 Å [CsBr₁₂ cuboctahedron]", "Li": "6 Br at 2.73 Å [LiBr₆ octahedron]", "Ca": "6 Br (4 at 2.79 and 2 at 2.86 Å) [CaBr₆ octahedron]", "Br1": "2 Ca at 2.79 Å (180° apart) and 4 Cs at 3.95 Å", "Br2": "1 Li at 2.73 Å, 1 Ca at 2.86 Å and 4 Cs at 3.95 Å"}, "lowest_mixture_of_other_formulas": [{"formula": "CsCaBr3", "space_group": "I4/mcm", "share_of_atoms": 0.75, "formation_energy_eV_per_atom": -2.256, "structure_is_by_analogy": true}, {"formula": "CsBr3", "space_group": "Pnma", "share_of_atoms": 0.1, "formation_energy_eV_per_atom": -1.102, "structure_is_from": "the Materials Project"}, {"formula": "Cs3Li2Br5", "space_group": "Imm2", "share_of_atoms": 0.083, "formation_energy_eV_per_atom": -1.931, "structure_is_from": "the Materials Project"}, {"formula": "LiBr", "space_group": "Fm-3m", "share_of_atoms": 0.067, "formation_energy_eV_per_atom": -1.736, "structure_is_from": "the Materials Project"}], "energy_above_that_mixture_meV_per_atom": 48}, "notes_on_the_results": {"notes": ["Through its 6 Br, Li shares corners with 6 Ca. Through its 6 Br, Ca shares corners with 2 Li and 4 Ca (Ca–Br–Ca 180°). That count leaves out Cs.", "The magnetic order is undecided, since the lowest states are too close to rank with confidence.", "Its Fermi level lies less than 0.1 eV below a gap of about 5.2 eV, with 1 hole between them for every 20 atoms. A functional without exact exchange, or a high symmetry, can spread out a carrier that the real crystal traps."]}, "run_times": {"relaxation_and_ground_state": ["The learned potential PET-MAD, first guess at the structure, which DFT may not use (20 atoms): 11 s on 4 vCPUs (AMD EPYC).", "r²SCAN+rVV10 single point, 6 runs (20 atoms): from 22 s (3×3×3 k-mesh, light settings) to 40 s (3×3×3 k-mesh, spin-polarised) on 4 vCPUs (Intel Xeon), summing to 3.2 min.", "r²SCAN+rVV10 single point, 7 runs: from 5 s (20 atoms, 5×5×5 k-mesh) to 69 s (40 atoms, 16 k-points, spin-polarised, light settings) on 16 vCPUs, summing to 3.2 min.", "r²SCAN+rVV10 relaxation (20 atoms, 4×4×4 k-mesh, spin-polarised, 5 steps): 41 s on 16 vCPUs (Intel Xeon).", "r²SCAN+rVV10 single point with band energies, 2 runs (20 atoms, 5×5×5 k-mesh, spin-polarised): 16 s (bands at 32 k-points) and 17 s (bands at 11 k-points) on 16 vCPUs.", "Together these used 84 vCPU-minutes."]}}